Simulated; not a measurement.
{"formula": "Ti2Rh", "space_group": "I4/mmm", "property": "surface energy and work function", "of": {"face": "(0 0 1)", "termination": "half a plane of Rh, with Ti at 1.59 Å beneath it as cut"}, "method": {"name": "r²SCAN on a slab", "program": "dft", "known_error": "In our r²SCAN tests, work functions were 0.2 eV too low on average and up to 0.7 (37 faces of 16 crystals), and five elements' mean surface energies within 21% of measurement; compounds' are untested."}, "notes": ["The surface stress is rough: in our test on one face of a metal, it went from 0.8 to 1.9 N/m with the mesh and the thickness.", "The cut leaves half of one plane on each side, and a face that ends in a whole plane can have very different values.", "The cut breaks 53.8 Ti–Rh (2.68 to 3.32 Å), 21.5 Rh–Rh (3.05 Å) and 10.8 Ti–Ti (3.17 Å) bonds per nm², for the two new faces together.", "The slab is bare and stoichiometric. A learned potential (PET-OMat) chose its cut and starting positions, from which r²SCAN relaxed it. A reconstruction may have been missed, and no other thickness was tried."], "structure": {"cell": {"a": 3.049, "c": 9.808}, "sites": [["Ti", "4e", 0, 0, 0.3384], ["Rh", "2a", 0, 0, 0]], "relaxed_in": "r²SCAN", "starting_structure": "a calculated one from the Materials Project", "slab": {"atoms": 18, "thickness_A": 14.7, "surface_cell": {"a": 4.31, "b": 4.31, "gamma": 90.0}}}, "values": {"surface_energy_J_per_m2": 2.36, "work_function_eV": 3.43, "tensile_surface_stress_averaged_over_directions_N_per_m": 1.6, "outer_atoms_move_out_from_slab_middle_A": {"Rh": -0.28}}, "ground_state": {"method": "r²SCAN", "program": "dft", "energy_above_hull_meV_per_atom": 0, "magnetic_order": "none"}, "notes_on_the_results": {"notes": ["Another cut of this face gives 2.51 J/m², as the mean of its two sides."]}, "run_times": {"this_property": ["The learned potential PET-OMat, screening and relaxations of candidate slabs, 3 runs (at most 112 atoms): from 20 s (1 face) to 54 s (13 faces) on 16 vCPUs (Intel Xeon), summing to 95 s.", "r²SCAN relaxation in a fixed cell, 3 runs (cell with vacuum, 4 steps): from 87 s (21 atoms, 81 k-points) to 1.7 min (15 atoms, 84 k-points) on 16 vCPUs, summing to 4.7 min.", "r²SCAN relaxation in a fixed cell (9 atoms, 144 k-points, cell with vacuum, 4 steps): 1.9 min on 4 vCPUs (Intel Xeon).", "r²SCAN single point, 4 runs: from 24 s (6 atoms, 2,366 k-points) to 53 s (21 atoms, 169 k-points, cell with vacuum) on 16 vCPUs, summing to 2.9 min.", "r²SCAN single point, 4 runs: from 45 s (3 atoms, 4,536 k-points) to 76 s (3 atoms, 4,554 k-points) on 4 vCPUs (Intel Xeon), summing to 4.0 min.", "Together these used 2.8 vCPU-hours.", "These runs were for 4 cuts of its faces together."]}}